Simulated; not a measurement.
{"formula": "LiSrInO3", "space_group": "P2_1/m", "property": "electric field gradients and quadrupole couplings", "method": {"name": "r²SCAN", "program": "dft", "known_error": "In our tests on 74 crystals, 83 quadrupole couplings of various elements lay typically 10% from the measured ones, and within 25% four times in five, though small ones can be far off."}, "notes": ["The gradients are for atoms at rest. Vzz is the tensor's principal value of largest size. A coupling is the size of eQVzz/h, for the isotope's tabulated quadrupole moment Q (Stone, IAEA, INDC(NDS)-0833, 2021). A site's number counts its element's sites in the structure's order.", "Spin–orbit coupling is left out, which can move the gradients at and beside In. In our tests it moved some heavy elements' by next to nothing, and Bi's in Bi₂Se₃ by over half.", "The remaining notes are on the crystal's structure and ground state.", "The gap in r²SCAN is typically 20 to 30% too narrow, by our tests."], "caution": "Some of these results are doubtful; see the notes after them.", "structure": {"cell": {"a": 6.9, "b": 3.321, "c": 7.061, "beta": 104.86}, "sites": [["Li", "2e", 0.0878, 0.25, 0.0921], ["Sr", "2e", 0.1952, 0.25, 0.7363], ["In", "2e", 0.6688, 0.25, 0.6664], ["O", "2e", 0.1217, 0.25, 0.363], ["O", "2e", 0.5517, 0.25, 0.3445], ["O", "2e", 0.8088, 0.25, 0.9758]], "relaxed_in": "r²SCAN", "starting_structure": "a calculated one from the Alexandria database"}, "values": {"sites": {"Li": {"Vzz_1e21_V_per_m2": 0.058, "asymmetry": 0.65, "isotope": "7Li", "quadrupole_coupling_size_MHz": 0.056, "highest_NQR_line_MHz": 0.03}, "Sr": {"Vzz_1e21_V_per_m2": -5.1, "asymmetry": 0.06, "isotope": "87Sr", "quadrupole_coupling_size_MHz": 37.6, "highest_NQR_line_MHz": 6.27}, "In": {"Vzz_1e21_V_per_m2": -6.61, "asymmetry": 0.89, "Vzz_axis": "towards a neighbouring O", "isotope": "115In", "quadrupole_coupling_size_MHz": 123, "highest_NQR_line_MHz": 19.2}, "O1": {"Vzz_1e21_V_per_m2": -5.16, "asymmetry": 0.43, "isotope": "17O", "quadrupole_coupling_size_MHz": 3.19, "highest_NQR_line_MHz": 0.926}, "O2": {"Vzz_1e21_V_per_m2": -2.34, "asymmetry": 0.42, "isotope": "17O", "quadrupole_coupling_size_MHz": 1.45, "highest_NQR_line_MHz": 0.42}, "O3": {"Vzz_1e21_V_per_m2": 5.34, "asymmetry": 0.1, "isotope": "17O", "quadrupole_coupling_size_MHz": 3.3, "highest_NQR_line_MHz": 0.989}}}, "ground_state": {"method": "r²SCAN", "program": "dft", "energy_above_hull_meV_per_atom": 29, "magnetic_order": "none"}, "notes_on_the_results": {"notes": ["By Löwdin's projections, In's p orbital along the axis of Vzz holds 0.42 electrons, and the two across it 0.41 each on average. These counts move charge from anions to cations, so they compare only between sites with like neighbours, and to about 0.03 electron. In our tests an imbalance of under 0.2 electron followed the gradient poorly.", "Where the asymmetry is near 1, Vzz's sign and axis say little."]}, "run_times": {"this_property": ["r²SCAN single point with electric field gradients (12 atoms, 252 k-points): 20 s on 4 vCPUs (Intel Xeon).", "r²SCAN single point (12 atoms, 252 k-points): 28 s on 4 vCPUs (Intel Xeon).", "Together these used 3.2 vCPU-minutes."]}}